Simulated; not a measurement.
{"formula": "Li2NdErSe4", "space_group": "P2/m", "property": "effective masses", "method": {"name": "r²SCAN without spin–orbit coupling or phonons, as the bare bands' conductivity masses, averaged over each edge's carriers at 300 K", "program": "Our DFT code and BoltzTraP2 26.3.1", "known_error": "We have no test with 4f electrons in the core, and in our tests against HSE06 with spin–orbit coupling, r²SCAN's mean masses were 8% off for the electrons of 12 semiconductors and 13% off for the holes of nine, which were mostly too light."}, "notes": ["A carrier's mass is the harmonic mean over directions.", "The distance to the next band is the least at one k-point, among the states within 0.1 eV of the edge.", "Real 4f levels, which are left out, can lie within the gap, and then take the place of a band edge.", "Coordinates of k are in the reciprocal axes of the conventional cell.", "The remaining notes are on the crystal's structure and ground state.", "Nd and Er are calculated as trivalent, with their 4f electrons held in the core, so those moments and levels are left out. Their PAW files are pslibrary's, regenerated with an added f projector that was set by agreement with VASP.", "The gap in r²SCAN is typically 20 to 30% too narrow, by our tests."], "values": {"electron_mass_mₑ": 0.47, "electron_masses_by_direction_mₑ": {"along b": 0.41, "at 6° from the normal to the ab plane": 0.44, "at 6° from a": 0.6}, "electron_density_of_states_mass_mₑ": 0.78, "effective_density_of_conduction_states_at_300_K_per_cm3": 1.7e+19, "conduction_bottom_at": "zone-boundary point k = (0.5, 0.5, −0.5)", "distance_to_the_next_conduction_band_eV": 0.06, "hole_mass_mₑ": 0.77, "hole_masses_by_direction_mₑ": {"normal to the bc plane": 0.35, "along c": 1.9, "along b": 1.9}, "hole_density_of_states_mass_mₑ": 1.9, "effective_density_of_valence_states_at_300_K_per_cm3": 6.7e+19, "valence_top_at": "Γ", "distance_to_the_next_valence_band_eV": 0.07}, "structure": {"cell": {"a": 6.928, "b": 4.109, "c": 7.126, "beta": 110.04}, "sites": [["Li", "1a", 0, 0, 0], ["Li", "1f", 0, 0.5, 0.5], ["Nd", "1e", 0.5, 0.5, 0], ["Er", "1g", 0.5, 0, 0.5], ["Se", "2m", 0.244, 0, 0.7379], ["Se", "2n", 0.2489, 0.5, 0.2591]], "relaxed_in": "r²SCAN", "starting_structure": "a calculated one from the Alexandria database"}, "ground_state": {"method": "r²SCAN", "program": "our DFT code", "energy_above_hull_meV_per_atom": 7, "magnetic_order_without_4f_moments": "none"}, "notes_on_the_results": {"notes": ["The conduction band comes within 0.02 eV of its bottom at Γ too."]}, "run_times": {"this_property": ["Our DFT code, r²SCAN single point with band energies, 2 runs (8 atoms, 54 k-points): 10 s (bands at 1 k-point) and 26 s (bands at 78 k-points) on 4 vCPUs (Intel Xeon).", "Our DFT code, r²SCAN single point with band energies, 4 runs (8 atoms, 54 k-points): from 10 s (bands at 292 k-points) to 16 s (bands at 320 k-points) on 16 vCPUs (Intel Xeon), summing to 51 s.", "BoltzTraP2, band interpolation and Boltzmann transport (8 atoms, 5 bands, 596 irreducible k-points): 8 s on 4 vCPUs (Intel Xeon).", "Together these used 17 vCPU-minutes."]}}